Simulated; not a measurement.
{"formula": "Y5Ru2O12", "space_group": "C2/m", "property": "band gap", "method": {"name": "HSE06, without phonons or spin–orbit coupling", "program": "dft", "known_error": "In our one test on a magnet of a 4d or 5d metal HSE06's gap was about 2 eV wider than the measured one, and in 44 magnetic insulators of 3d metals it missed by 0.7 eV on average."}, "notes": ["Whether the gap is direct is judged in the zone of the magnetic cell, which is twice as large as the crystal's primitive cell and folds its bands.", "The remaining notes are on the crystal's structure and ground state.", "r²SCAN can choose the wrong magnetic order, or give one to a crystal that really has none."], "caution": "The crystal's structure or ground state is in some doubt; see the notes after the results.", "structure": {"cell": {"a": 12.305, "b": 5.788, "c": 7.322, "beta": 107.5}, "sites": [["Y", "2a", 0, 0, 0], ["Y", "4i", 0.303, 0, 0.1401], ["Y", "4i", 0.3103, 0, 0.6714], ["Ru", "4h", 0, 0.2357, 0.5], ["O", "4i", -0.0001, 0, 0.3069], ["O", "4i", 0.4994, 0, 0.3182], ["O", "8j", 0.1534, 0.2509, 0.0746], ["O", "8j", 0.1637, 0.2581, 0.5825]], "relaxed_in": "r²SCAN", "starting_structure": "a calculated one from the Open Quantum Materials Database"}, "values": {"band_gap_eV": 2.25, "gap_type": "direct", "least_direct_gap_eV": 2.25}, "ground_state": {"method": "r²SCAN", "program": "dft", "energy_above_hull_meV_per_atom": 0, "band_gap_eV": 1.26, "magnetic_order": "antiferromagnetic"}, "notes_on_the_results": {"notes": ["The remaining notes are on the crystal's structure and ground state.", "The ground state leaves out spin–orbit coupling, which is strong on Ru, and can change or remove the moments, and with them the order and any gap."]}, "run_times": {"this_property": ["HSE06 single point with band energies (38 atoms, 18 k-points, bands at 5 k-points, spin-polarised): 4.6 min on 32 vCPUs (Intel Xeon).", "PBEsol+U single point (38 atoms, 8 k-points, spin-polarised): 32 s on 4 vCPUs (Intel Xeon).", "PBEsol+U single point (38 atoms, 8 k-points, spin-polarised): 20 s on 16 vCPUs (Intel Xeon).", "HSE06 single point with band energies, 2 runs (38 atoms, 18 k-points, bands at 5 k-points, spin-polarised): 9.0 to 21 min each on 32 vCPUs (Intel Xeon).", "PBEsol+U search for the lowest filling of the orbitals (38 atoms, 8 k-points, spin-polarised, light settings): 4.5 min on 4 vCPUs (Intel Xeon).", "Together these used 19 vCPU-hours."]}}